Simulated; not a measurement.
{"material": "amorphous SiO₂/largely crystalline HfO₂ with an oxide layer of 50% B and 50% Dy", "family": "dipole layers between amorphous silica and largely crystalline hafnia", "design": {"dopant": "B", "codopant": "Dy", "share": 50}, "added_cations_1e14_per_cm2": {"B": 3.63, "Dy": 3.63}, "method": "Learned potentials made this structure. NEP89 quenched the two films, and PET-MAD relaxed them, and then, with every mass set to 25 u, melted the middle of the stack at 5000 K, held it at 3200 K for 4.5 ps, cooled it to 1400 K in 9 ps and then to 100 K, and relaxed it. r²SCAN in our DFT code at 500 eV (PAW, Γ point, dipole correction) then relaxed it for up to 12 steps, towards 0.12 eV/Å. Atoms tagged 0 stayed where the potentials put them, and those tagged 2 moved as one body. The undoped stacks' and crystalline oxides' values were calculated beforehand in our DFT code, with the same PAW files. A threshold shift is the vacuum step of a blank, which is the same stack with a layer of HfO₂, less this stack's. The learned potential is poor for open 4f shells, so it melted Y in place of Dy, and only the DFT relaxation tells the two apart. There Dy is trivalent, with its 4f electrons held in the core, so their levels are left out of the gap.", "check_against_measurements": "This method missed its check: for six elements, differences between mean shifts were 0.32 V off, where 0.25 was allowed and predicting no change gives 0.44. That supports a large change's direction, and not its size. The other quantities are unchecked. No measured shift was compared for B. Measured with Dy alone, in other stacks: about −0.25 V from a 1 nm cap, of which an unknown share reached the interface (Van Elshocht et al., Journal of Vacuum Science and Technology B 27, 209, 2009).", "limits": "There is no silicon channel, gate metal or fixed charge, and the layer was put at the interface by hand. The potentials have no explicit long-range electrostatics. PET-MAD's energies favour large dipoles more than r²SCAN's do, so it probably exaggerates differences between layers. The slab's free faces can set its gap. The melt's height is fixed by an assumed volume for each oxide, which the added thickness mostly repeats.", "note": "This is one small glass. Its step scatters from glass to glass by 0.6 to 1.2 V, depending on the layer, so only the mean of many is a prediction. A state's shares are as our DFT code divides it among the atoms, and another division would give other shares.", "caution": "Some of these results are doubtful; see the notes after them.", "zero_of_the_shifts": "The blank only adds HfO₂ to HfO₂, which should shift nothing, yet its vacuum step lies 0.26 ± 0.05 V from that of the stack with no layer, for an unknown cause. So the zero of these shifts is unsure by about that much, and those from the blank were mostly more negative than the measured ones.", "threshold_shift_of_all_cells_V": {"mean": -0.361, "standard_error": 0.077, "cells": 128, "mean_from_the_stack_with_no_layer": -0.097}, "r2SCAN": {"vacuum_step_hafnia_less_silica_eV": -1.718, "slab_gap_eV": 3.684, "highest_filled_state_shares": {"O": 0.95, "Si": 0.02, "Hf": 0.0, "B": 0.0, "Dy": 0.02}, "lowest_empty_state_shares": {"O": 0.4, "Si": 0.0, "Hf": 0.6, "B": 0.0, "Dy": 0.0}, "threshold_shift_V": 0.301, "largest_force_left_eV_per_angstrom": 0.076, "dopants": {"B": {"effective_coordination_number": 2.99, "oxygen_bond_angstrom": 1.375, "share_of_its_oxygens_on_Si": 0.27, "share_of_its_oxygens_on_Hf": 0.55}, "Dy": {"effective_coordination_number": 5.49, "oxygen_bond_angstrom": 2.271, "share_of_its_oxygens_on_Si": 0.55, "share_of_its_oxygens_on_Hf": 0.6}}, "Si_O_Si_bridges": 40, "oxygens_on_one_Si": 16, "O_O_bonds": 0}, "structure_from_the_learned_potentials": {"cell_angstrom": [10.5, 10.5, 29.0], "elements": "O O O O O O Si O O O O O Si Si O O Si O O Si O O Si Si O O O Si O Si Si O O O O O Si O O O Si O O Si Si Si O Si Si Si Si Si O O Si Si O O O O O Si O O Si O O O O O O O Hf O Hf Hf O Hf Hf Hf O Hf O O O O O O O Hf Hf O Hf Hf O O O O Hf O O O Hf O O O O Hf O O O O O Hf O O O Hf Hf Hf O Hf O O O Hf Hf O O O O O O O O O O Hf Hf O O O Hf O O O O B B Dy O B O B O O Dy Dy O O Dy O O O", "tags": "11011101000011110100001111110101011001101010001011111001111110011000000121112121222212212121211121221121211211122111211112222122112212222121112211111111111111111111", "positions_angstrom": [[8.528, 1.369, 11.805], [1.584, 1.718, 12.291], [5.738, 10.232, 6.347], [6.132, 7.945, 13.245], [4.486, 5.931, 11.207], [4.002, 3.509, 12.289], [6.43, 6.566, 7.576], [1.43, 4.985, 11.124], [1.25, 0.537, 7.46], [0.655, 1.933, 5.34], [3.642, 8.702, 6.785], [6.142, 5.999, 9.097], [5.289, 1.246, 14.914], [5.128, 6.864, 10.061], [10.068, 1.314, 9.144], [5.738, 10.235, 15.342], [0.728, 7.141, 7.976], [2.322, 2.049, 9.348], [9.621, 7.134, 5.43], [8.644, 1.46, 8.315], [10.139, 5.967, 7.734], [3.02, 0.403, 5.667], [6.833, 8.106, 11.794], [8.982, 10.394, 12.356], [9.785, 6.405, 11.484], [6.357, 2.84, 11.514], [8.432, 8.101, 14.85], [4.421, 5.113, 12.606], [0.461, 9.756, 5.235], [4.96, 2.203, 11.949], [0.999, 1.764, 8.497], [5.689, 8.287, 10.661], [2.16, 6.698, 7.324], [0.956, 7.223, 9.613], [8.562, 4.057, 11.331], [4.944, 6.432, 6.861], [1.363, 0.512, 5.844], [7.811, 2.371, 9.387], [0.024, 10.099, 11.964], [7.773, 0.113, 8.088], [3.325, 0.793, 9.663], [8.379, 9.39, 5.918], [8.399, 5.732, 13.466], [7.14, 9.61, 6.975], [4.124, 10.233, 6.725], [3.674, 7.267, 7.496], [3.042, 7.143, 17.946], [10.28, 2.947, 6.325], [0.874, 6.487, 11.082], [8.462, 5.585, 11.84], [1.612, 0.129, 11.98], [7.86, 2.614, 10.995], [3.181, 5.592, 13.515], [0.056, 8.493, 7.381], [9.87, 8.713, 5.928], [5.165, 8.926, 16.149], [8.795, 10.323, 13.982], [2.483, 9.8, 13.044], [5.172, 1.353, 13.314], [1.318, 7.293, 12.459], [8.611, 10.005, 16.328], [9.252, 5.818, 6.378], [8.962, 2.128, 6.863], [4.446, 1.311, 10.717], [7.254, 3.521, 16.01], [9.746, 4.379, 5.734], [3.961, 7.389, 9.091], [6.796, 8.162, 7.639], [7.65, 5.815, 6.783], [4.055, 0.388, 8.218], [0.745, 3.134, 7.64], [2.326, 10.293, 10.477], [5.203, 6.646, 22.235], [8.686, 4.12, 19.787], [5.06, 0.264, 18.692], [8.856, 5.41, 18.192], [5.202, 2.762, 23.708], [6.855, 7.969, 19.564], [3.452, 4.058, 23.338], [1.813, 9.033, 16.946], [1.703, 2.762, 23.711], [6.954, 9.309, 23.336], [10.453, 0.279, 21.95], [6.953, 2.808, 21.754], [9.238, 5.534, 16.041], [5.205, 8.014, 23.706], [5.202, 10.454, 23.76], [0.16, 4.3, 18.121], [3.451, 2.807, 21.754], [1.666, 5.599, 18.588], [3.453, 9.308, 23.336], [1.927, 2.411, 16.782], [6.95, 4.058, 23.338], [0.078, 2.904, 19.624], [5.114, 1.667, 20.154], [1.677, 7.178, 20.108], [3.453, 0.28, 21.947], [8.645, 3.424, 15.146], [8.701, 6.644, 22.236], [10.456, 8.059, 21.75], [0.154, 4.577, 14.377], [8.918, 1.556, 19.976], [10.453, 9.306, 23.337], [1.783, 1.806, 20.035], [3.454, 5.531, 21.949], [10.396, 1.662, 17.775], [8.424, 9.259, 19.385], [1.702, 6.644, 22.234], [3.932, 1.866, 17.878], [6.37, 4.896, 15.908], [6.373, 2.245, 15.572], [8.703, 8.013, 23.707], [8.702, 10.455, 23.765], [8.891, 0.259, 18.124], [3.249, 4.491, 18.02], [1.777, 4.336, 20.112], [10.454, 2.806, 21.756], [6.806, 6.482, 14.517], [10.218, 8.121, 19.669], [3.47, 3.116, 19.602], [10.438, 6.802, 18.193], [5.204, 1.395, 22.236], [3.454, 8.057, 21.752], [1.702, 5.204, 23.762], [5.202, 5.204, 23.763], [7.068, 2.849, 19.528], [1.703, 1.394, 22.238], [8.704, 2.764, 23.711], [5.44, 7.377, 15.766], [5.442, 4.024, 19.286], [8.699, 5.204, 23.764], [6.951, 5.53, 21.949], [3.167, 9.769, 18.527], [6.956, 8.059, 21.751], [1.702, 8.013, 23.705], [6.955, 0.282, 21.948], [1.704, 10.454, 23.764], [3.556, 8.167, 19.671], [10.452, 4.058, 23.34], [7.994, 9.234, 11.734], [5.092, 6.815, 19.921], [5.751, 9.04, 17.672], [8.705, 1.396, 22.239], [10.45, 5.53, 21.95], [1.275, 7.861, 15.399], [3.821, 1.687, 15.504], [8.642, 6.835, 20.115], [8.582, 9.473, 15.057], [3.237, 1.991, 16.691], [1.676, 3.77, 12.816], [7.69, 3.583, 17.592], [9.548, 4.47, 15.194], [1.171, 0.26, 16.279], [0.966, 1.431, 16.919], [7.32, 6.597, 11.328], [3.572, 9.079, 15.886], [5.104, 5.677, 17.729], [10.245, 6.886, 14.171], [0.292, 9.499, 18.388], [6.945, 1.066, 18.342], [2.94, 7.948, 13.84], [5.812, 5.198, 13.368], [7.128, 6.559, 18.118], [5.285, 9.363, 20.098]]}, "structure_after_r2SCAN": {"cell_angstrom": [10.5, 10.5, 29.0], "elements": "O O O O O O Si O O O O O Si Si O O Si O O Si O O Si Si O O O Si O Si Si O O O O O Si O O O Si O O Si Si Si O Si Si Si Si Si O O Si Si O O O O O Si O O Si O O O O O O O Hf O Hf Hf O Hf Hf Hf O Hf O O O O O O O Hf Hf O Hf Hf O O O O Hf O O O Hf O O O O Hf O O O O O Hf O O O Hf Hf Hf O Hf O O O Hf Hf O O O O O O O O O O Hf Hf O O O Hf O O O O B B Dy O B O B O O Dy Dy O O Dy O O O", "tags": "11011101000011110100001111110101011001101010001011111001111110011000000121112121222212212121211121221121211211122111211112222122112212222121112211111111111111111111", "positions_angstrom": [[8.717, 1.422, 11.666], [1.761, 1.683, 12.246], [5.738, 10.232, 6.347], [6.377, 7.939, 13.107], [4.563, 6.023, 11.245], [4.231, 3.486, 12.23], [6.43, 6.566, 7.576], [1.693, 4.959, 10.962], [1.25, 0.537, 7.46], [0.655, 1.933, 5.34], [3.642, 8.702, 6.785], [6.142, 5.999, 9.097], [5.669, 1.167, 14.671], [5.157, 6.898, 10.035], [10.068, 1.311, 9.142], [6.132, 10.176, 15.146], [0.728, 7.141, 7.976], [2.317, 2.034, 9.36], [9.621, 7.134, 5.43], [8.644, 1.46, 8.315], [10.139, 5.967, 7.734], [3.02, 0.403, 5.667], [7.049, 8.133, 11.644], [9.15, 10.437, 12.199], [10.119, 6.388, 11.576], [6.562, 2.935, 11.466], [8.768, 8.066, 14.563], [4.622, 5.085, 12.576], [0.461, 9.756, 5.235], [5.19, 2.206, 11.821], [0.999, 1.764, 8.497], [5.834, 8.281, 10.579], [2.16, 6.698, 7.324], [1.021, 7.258, 9.574], [8.803, 4.104, 11.122], [4.944, 6.432, 6.861], [1.363, 0.512, 5.844], [7.822, 2.432, 9.309], [0.191, 10.087, 11.869], [7.773, 0.113, 8.088], [3.39, 0.83, 9.644], [8.379, 9.39, 5.918], [8.663, 5.622, 13.339], [7.14, 9.61, 6.975], [4.124, 10.233, 6.725], [3.674, 7.267, 7.496], [3.497, 7.064, 17.654], [10.28, 2.947, 6.325], [1.159, 6.464, 10.988], [8.73, 5.596, 11.719], [1.777, 0.098, 11.959], [8.037, 2.678, 10.896], [3.404, 5.494, 13.531], [0.056, 8.493, 7.381], [9.87, 8.713, 5.928], [5.542, 8.859, 15.927], [8.935, 10.362, 13.814], [2.639, 9.78, 13.029], [5.496, 1.223, 13.073], [1.714, 7.286, 12.284], [8.979, 9.884, 16.12], [9.252, 5.818, 6.378], [8.962, 2.128, 6.863], [4.588, 1.408, 10.578], [7.628, 3.454, 15.751], [9.746, 4.379, 5.734], [3.961, 7.389, 9.091], [6.796, 8.162, 7.639], [7.65, 5.815, 6.783], [4.055, 0.388, 8.218], [0.745, 3.134, 7.64], [2.505, 10.266, 10.48], [5.645, 6.58, 21.922], [9.117, 4.051, 19.499], [5.48, 0.203, 18.426], [9.271, 5.365, 17.922], [5.644, 2.696, 23.395], [7.284, 7.914, 19.255], [3.894, 3.992, 23.025], [2.195, 8.997, 16.68], [2.145, 2.696, 23.397], [7.396, 9.243, 23.022], [10.895, 0.213, 21.636], [7.394, 2.742, 21.44], [9.569, 5.498, 15.808], [5.647, 7.948, 23.393], [5.644, 10.388, 23.447], [0.576, 4.247, 17.818], [3.892, 2.741, 21.44], [2.096, 5.53, 18.265], [3.895, 9.242, 23.022], [2.327, 2.349, 16.524], [7.392, 3.992, 23.025], [0.504, 2.845, 19.309], [5.548, 1.611, 19.856], [2.115, 7.107, 19.796], [3.895, 0.214, 21.633], [9.017, 3.37, 14.892], [9.142, 6.578, 21.923], [10.898, 7.993, 21.436], [0.486, 4.583, 14.16], [9.345, 1.492, 19.686], [10.895, 9.24, 23.024], [2.208, 1.739, 19.723], [3.896, 5.465, 21.636], [10.786, 1.61, 17.471], [8.861, 9.186, 19.109], [2.144, 6.578, 21.92], [4.345, 1.793, 17.594], [6.741, 4.82, 15.67], [6.756, 2.184, 15.284], [9.145, 7.947, 23.394], [9.144, 10.389, 23.452], [9.301, 0.201, 17.869], [3.664, 4.405, 17.716], [2.201, 4.281, 19.8], [10.895, 2.74, 21.443], [7.119, 6.452, 14.326], [10.653, 8.054, 19.364], [3.896, 3.06, 19.296], [10.871, 6.76, 17.879], [5.646, 1.329, 21.922], [3.896, 7.991, 21.438], [2.144, 5.138, 23.448], [5.644, 5.138, 23.449], [7.487, 2.787, 19.228], [2.144, 1.328, 21.924], [9.146, 2.697, 23.398], [5.772, 7.292, 15.603], [5.858, 3.968, 19.008], [9.141, 5.138, 23.451], [7.393, 5.464, 21.635], [3.59, 9.704, 18.247], [7.398, 7.993, 21.437], [2.144, 7.946, 23.392], [7.397, 0.216, 21.635], [2.145, 10.388, 23.45], [3.993, 8.097, 19.364], [10.894, 3.992, 23.027], [8.142, 9.32, 11.537], [5.534, 6.752, 19.62], [6.171, 8.959, 17.432], [9.146, 1.33, 21.926], [10.892, 5.464, 21.637], [1.664, 7.781, 15.181], [4.205, 1.632, 15.234], [9.084, 6.762, 19.802], [8.867, 9.432, 14.831], [3.636, 1.932, 16.422], [1.924, 3.736, 12.674], [8.089, 3.506, 17.322], [9.879, 4.442, 14.957], [1.552, 0.206, 15.978], [1.36, 1.374, 16.626], [7.658, 6.67, 11.184], [3.963, 9.047, 15.642], [5.499, 5.624, 17.454], [10.594, 6.854, 13.941], [0.724, 9.475, 18.14], [7.363, 0.998, 18.062], [3.314, 7.913, 13.634], [6.066, 5.204, 13.206], [7.55, 6.506, 17.822], [5.712, 9.308, 19.826]]}, "notes_on_the_results": {"known_limit": "Where our DFT code holds a lanthanide's 4f shell in the core, it uses pslibrary's PAW files with an added f projector. That projector was set by agreement with VASP, so a repeat in VASP isn't wholly independent. "}, "run_times": ["melt and quench of 2 cells with the learned potential PET-MAD, 64 runs (164 atoms): 2,063 to 5,415 s each on 4 vCPUs (AMD EPYC, Intel Xeon).", "r²SCAN relaxation in our DFT code, 128 runs (164 atoms): 121 to 945 s each on 16 vCPUs (AMD EPYC, Intel Xeon).", "HSE06 single point in our DFT code, 4 runs (164 atoms): 488 to 1,310 s each on 16 vCPUs (AMD EPYC, Intel Xeon)."]}